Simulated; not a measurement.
{"formula": "Y3InGa3", "space_group": "C2/m", "property": "electric field gradients and quadrupole couplings", "method": {"name": "r²SCAN", "program": "dft", "known_error": "In our tests on 74 crystals, none a known magnet or with a U, 83 quadrupole couplings lay typically 10% from the measured ones, but small ones can be far off, and in four salts with nearly degenerate d orbitals Fe's Mössbauer splittings were mostly 1.6 to 3 times too large."}, "notes": ["The gradients are for atoms at rest. Vzz is the tensor's principal value of largest size. A coupling is the size of eQVzz/h, for the isotope's tabulated quadrupole moment Q (Stone, IAEA, INDC(NDS)-0833, 2021). A site's number counts its element's sites in the structure's order.", "Spin–orbit coupling is left out, which can move the gradients at and beside In. In our tests it moved some heavy elements' by next to nothing, and Bi's in Bi₂Se₃ by over half."], "caution": "Some of these results are doubtful; see the notes after them.", "values": {"sites": {"Y1": {"Vzz_1e21_V_per_m2": 4.44, "asymmetry": 0.62}, "Y2": {"Vzz_1e21_V_per_m2": -1.63, "asymmetry": 0.73}, "Y3": {"Vzz_1e21_V_per_m2": -2.94, "asymmetry": 0.33}, "In": {"Vzz_1e21_V_per_m2": 6.03, "asymmetry": 0.9, "isotope": "115In", "quadrupole_coupling_size_MHz": 113, "highest_NQR_line_MHz": 17.5}, "Ga1": {"Vzz_1e21_V_per_m2": 3.65, "asymmetry": 0.38, "Vzz_axis": "along a", "isotope": "69Ga", "quadrupole_coupling_size_MHz": 15.1, "highest_NQR_line_MHz": 7.73}, "Ga2": {"Vzz_1e21_V_per_m2": -3.6, "asymmetry": 0.8, "Vzz_axis": "along b", "isotope": "69Ga", "quadrupole_coupling_size_MHz": 14.9, "highest_NQR_line_MHz": 8.19}, "Ga3": {"Vzz_1e21_V_per_m2": 6.81, "asymmetry": 0.66, "Vzz_axis": "towards a neighbouring In", "isotope": "69Ga", "quadrupole_coupling_size_MHz": 28.1, "highest_NQR_line_MHz": 15.1}}}, "structure": {"cell": {"a": 11.105, "b": 4.388, "c": 14.266, "beta": 109.84}, "sites": [["Y", "4i", 0.0136, 0, 0.3702], ["Y", "4i", 0.1071, 0, 0.9253], ["Y", "4i", 0.2359, 0, 0.2193], ["In", "4i", 0.2671, 0, 0.6057], ["Ga", "4i", 0.3812, 0, 0.4515], ["Ga", "4i", 0.3931, 0, 0.9263], ["Ga", "4i", 0.4804, 0, 0.7786]], "relaxed_in": "r²SCAN", "starting_structure": "a calculated one from the Alexandria database"}, "ground_state": {"method": "r²SCAN", "program": "dft", "energy_above_hull_meV_per_atom": 53, "magnetic_order": "ferromagnetic", "kind_of_order_is_decided_in_this_method": false}, "notes_on_the_results": {"notes": ["The run for the nuclei lost most of the crystal's weak moments, so its values aren't those of the magnetic state.", "By Löwdin's projections, Ga1's p orbital along the axis of Vzz holds 0.73 electrons, and the two across it 0.83 each on average; Ga2's p orbital along the axis of Vzz holds 0.95 electrons, and the two across it 0.82 each on average; Ga3's p orbital along the axis of Vzz holds 0.73 electrons, and the two across it 0.90 each on average. These counts move charge from anions to cations, so they compare only between sites with like neighbours, and to about 0.03 electron. In our tests an imbalance of under 0.2 electron followed the gradient poorly.", "At Y1, Y2, Y3 and In, a coarser mesh of k-points may change the gradient by up to a quarter, or by 0.04 × 10²¹ V/m² where it is small.", "Where the asymmetry is near 1, Vzz's sign and axis say little.", "The remaining notes are on the crystal's structure and ground state.", "The magnetic order is undecided, since the lowest states are too close to rank with confidence. DFT often gives a metal weak moments that the real one lacks, so this one's may not be real."]}, "run_times": {"this_property": ["r²SCAN single point with electric field gradients, 2 runs (14 atoms, spin-polarised): 86 s (288 k-points) and 5.9 min (720 k-points) on 16 vCPUs (AMD EPYC).", "r²SCAN single point, 2 runs (14 atoms, 384 k-points, spin-polarised): 98 s to 5.8 min each on 16 vCPUs (AMD EPYC).", "Together these used 3.9 vCPU-hours."]}}